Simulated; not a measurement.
{"formula": "SmScO3", "space_group": "Pnma", "property": "relaxed structure and ground state", "method": {"name": "r²SCAN+D4", "program": "our DFT code", "in_general": "The crystal is relaxed with density functional theory in our DFT code, a plane-wave PAW code, using r²SCAN+D4, with spin. That is r²SCAN, a meta-GGA functional, with the D4 correction for dispersion forces. DFT starts from a learned potential's guess (PET-MAD or PET-OMat) where that lies near the starting structure, and from the starting structure too where the guess goes far. A few collinear magnetic orders are tried wherever a moment survives, and the relaxation keeps the starting symmetry unless such an order lowers it. All this is at 0 K, for perfectly ordered crystals, without zero-point energy, spin–orbit coupling or a Hubbard U. D4 adds an attraction between pairs of atoms, whose strength goes by their elements, their numbers of neighbours and their estimated charges, and a term for triples. For many elements the pairs' strength can change abruptly with the number of neighbours, which put steps of up to 40 meV per atom in the energies of their measured crystals as we scaled the cells. Such steps turned up with Be, Na, Mg, K, Ca, Cr, Mn, Fe, Co, Ni, Rb, Sr, Tc, Ru, Pd, In, Sn, Cs, Ba, Eu, Re, Os, Tl and Pb, though seldom with some of them. Smaller ones, of up to about 7 meV per atom, also turned up with some of the other elements, most often Mo and W.", "caveats": ["Holding 4f in the core leaves false steps in formation energy. Beyond La's own error against measurement, our sesquioxides in plain r²SCAN are bound too weakly by 0.4 eV for each Pr, 0.25 for Nd and 0.1 for Sm, and too strongly by up to 0.1 for Tb to Er and 0.2 for Tm.", "The steps are smaller in alloys. The energy above competing phases mostly cancels these steps. A frozen 4f shell overstates the lanthanides' contraction. In our r²SCAN tests against measured cells, insulators' volumes were typically 2% too large with Pr or Nd and 1 to 2% too small with Dy to Tm, against 0.5% too large with Y, La or Lu.", "Our PAW files hold the 4f electrons of Sm in the core, as those of a trivalent ion, so its 4f moments and levels are left out unless a method treats that shell by name."]}, "notes": ["Sm is calculated as trivalent, with its 4f electrons held in the core, so their moment and levels are left out. Its PAW file is pslibrary's, regenerated by Quantum ESPRESSO 7.5's atomic code with an added f projector that was set by agreement with VASP.", "Holding 4f in the core leaves false steps in formation energy. Beyond La's own error against measurement, our sesquioxides in plain r²SCAN are bound too weakly by 0.4 eV for each Pr, 0.25 for Nd and 0.1 for Sm, and too strongly by up to 0.1 for Tb to Er and 0.2 for Tm. Gd's and Lu's, with 4f in the valence, are 0.15 and 0.2 too weak on that scale. The steps are smaller in alloys. The energy above competing phases mostly cancels these steps. A frozen 4f shell overstates the lanthanides' contraction. In our r²SCAN tests against measured cells, insulators' volumes were typically 2% too large with Pr or Nd and 1 to 2% too small with Dy to Tm, against 0.5% too large with Y, La or Lu."], "values": {"volume_Å3_per_atom": 12.59, "density_g_per_cm3": 6.42, "band_gap_eV": 5.01, "least_direct_gap_eV": 5.01, "magnetic_order_without_4f_moments": "none"}, "structure": {"cell": {"a": 5.76, "b": 7.946, "c": 5.501}, "sites": [["Sm", "4c", 0.06, 0.25, 0.4827], ["Sc", "4a", 0, 0, 0], ["O", "4c", 0.4544, 0.25, 0.6165], ["O", "8d", 0.1972, 0.5611, 0.6952]], "relaxed_in": "r²SCAN+D4", "starting_structure": "a measured one from the Crystallography Open Database", "before_relaxation": {"space_group": "Pnma", "cell": {"a": 5.762, "b": 7.967, "c": 5.534}, "sites": [["Sm", "4c", 0.0569, 0.25, 0.4854], ["Sc", "4a", 0, 0, 0], ["O", "4c", 0.4512, 0.25, 0.6118], ["O", "8d", 0.1944, 0.5606, 0.6986]]}}, "measured": ["Measured at an unlisted temperature: a = 5.762 Å, b = 7.967 Å and c = 5.534 Å (Liferovich and Mitchell, Journal of Solid State Chemistry 177, 2188, 2004; COD 1532830). The relaxed volume is 0.9% smaller. In the measured cell, the relaxed fractional coordinates put every atom within 0.04 Å of its measured place."], "notes_on_the_results": {"notes": ["Relaxed SmScO₃: space group Pnma, 20 atoms in the primitive cell, 12.59 Å³ per atom, 6.42 g/cm³", "Neighbours: Sm has 8 O at 2.29 to 2.85 Å [1 more O at 3.35 Å]. Sc has 6 O (2 at 2.08 and 4 at 2.10 Å) [ScO₆ octahedron]. O1 has 2 Sc at 2.10 Å and 2 Sm at 2.29 and 2.39 Å. O2 has 2 Sc at 2.08 and 2.10 Å (144° apart) and 3 Sm (1 at 2.32, 1 at 2.59 and 1 at 2.85 Å). The shortest Sm–Sc distance is 3.22 Å, Sm–Sm 3.85 Å and Sc–Sc 3.97 Å.", "Formation energy: −3.887 eV per atom, from rhombohedral Sm (space group R-3m), hcp Sc (space group P6_3/mmc, ferromagnetic in r²SCAN+D4, unlike the real metal; the moments lower it by about 40 meV per atom) and O₂ molecules.", "Magnetism: no moments survive from a start with parallel spins. Sm's 4f moment is left out, since its 4f electrons are held in the core.", "Band gap (r²SCAN+D4): 5.01 eV, direct, at Γ."]}, "run_times": {"this_calculation": ["Our DFT code, r²SCAN+D4 single point, 2 runs (20 atoms): 11 s (36 k-points, spin-polarised) and 23 s (150 k-points) on 4 vCPUs (AMD EPYC).", "Our DFT code, r²SCAN+D4 relaxation (20 atoms, 36 k-points, 5 steps): 11 s on 4 vCPUs (AMD EPYC).", "Our DFT code, r²SCAN+D4 single point with band energies (20 atoms, 36 k-points, bands at 70 k-points): 7 s on 16 vCPUs (AMD EPYC).", "Our DFT code, r²SCAN+D4 single point with band energies (20 atoms, 36 k-points, bands at 5 k-points): 11 s on 4 vCPUs (AMD EPYC).", "Together these used 5.6 vCPU-minutes."]}}